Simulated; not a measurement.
{"formula": "K5V3F14", "space_group": "Cccm", "property": "band gap", "method": {"name": "HSE06, without phonons or spin–orbit coupling", "program": "dft", "known_error": "In our tests on 44 magnetic insulators of 3d metals, HSE06 missed the measured gap, mostly an edge of absorption, by 0.7 eV on average, and was usually too wide."}, "notes": ["Excitations within a partly filled d shell can absorb light far below this gap.", "Coordinates of k are in the reciprocal axes of the conventional cell.", "The remaining notes are on the crystal's structure and ground state.", "The crystal's structure is within 0.1 Å of space group P4/mnc.", "r²SCAN+U can choose the wrong magnetic order, or give one to a crystal that really has none.", "With a U, an order of the d orbitals can distort a crystal far more than it really does."], "caution": "The crystal's structure or ground state is in some doubt; see the notes after the results.", "values": {"band_gap_eV": 3.4, "gap_type": "direct", "valence_top_at": "zone-boundary point k = (0.5, 0.5, 0)", "conduction_bottom_at": "zone-boundary point k = (0.5, 0.5, 0)", "least_direct_gap_eV": 3.4, "sizes_of_the_largest_moments_within_atomic_spheres_μB": {"V": 1.55}}, "measured": ["Measured on K5V3F14 (chiolite type, P4/mnc): ordered moment 0.8 μB (single crystal, for V, 4.2 K, V(1) site, approximate, antiparallel to V(2), neutron diffraction).", "Measured on K5V3F14 (chiolite type, P4/mnc): ordered moment 1.5 μB (single crystal, for V, 4.2 K, V(2) site, approximate, neutron diffraction)."], "structure": {"cell": {"a": 10.7, "b": 10.734, "c": 11.714}, "sites": [["K", "4e", 0.25, 0.25, 0], ["K", "8g", 0.2117, 0, 0.25], ["K", "8h", 0, 0.2869, 0.25], ["V", "4c", 0, 0, 0], ["V", "4d", 0, 0.5, 0], ["V", "4f", 0.25, 0.75, 0], ["F", "8k", 0.25, 0.25, 0.3354], ["F", "8l", 0.0882, 0.6675, 0], ["F", "8l", 0.1682, 0.9168, 0], ["F", "16m", 0.0622, 0.1117, 0.1142], ["F", "16m", 0.1103, 0.4363, 0.114]], "relaxed_in": "r²SCAN+U (U = 1 eV on V)", "starting_structure": "a calculated one from the Materials Project"}, "ground_state": {"method": "r²SCAN+U", "program": "dft", "energy_above_hull_meV_per_atom": 0, "band_gap_eV": 1.56, "magnetic_order": "antiferromagnetic", "kind_of_order_is_decided_in_this_method": false}, "notes_on_the_results": {"notes": ["The valence bands are as high at the zone-boundary point k = (0, 1, 0.5), to within 0.01 eV.", "The remaining notes are on the crystal's structure and ground state.", "The crystal's relaxation began in space group P4/mnc with 44 atoms in the primitive cell, and didn't keep that symmetry.", "The magnetic order is undecided, since the lowest states are too close to rank with confidence."]}, "run_times": {"this_property": ["HSE06 single point with band energies (44 atoms, 16 k-points, bands at 5 k-points, spin-polarised): 2.4 min on 32 vCPUs (AMD EPYC)."]}}